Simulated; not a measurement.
{"series": "Core levels after adsorption of the compounds MCl5 on bare Al(111)", "what_changes": "the central atom M", "about": "These values are gathered from the members' own records, and the series may have further members that aren't given here. A pair of members is compared in the methods that have both. The methods disagree on it if two put it in opposite orders, each by more than any stated margin, and it's otherwise too close to tell if one is within that margin. Signs are counted likewise. A percentage is null where the mean size is within the margin. Agreement between methods doesn't show that they're right.", "quantities": [{"quantity": "Cl 2p3/2 binding energy from the Fermi level, in eV", "methods_and_checks": ["Plane-wave PAW DFT in VASP 6.6.1, as the difference of total energies with and without a core hole, corrected on a surface for the hole's periodic images. Each functional takes the same structure, which r²SCAN+rVV10 in our DFT code relaxed, mostly from a learned potential's proposal. Each element's binding energies are tied to one measured line, so the functionals' agreement on their size shows little, and it's their changes between members that test them. The runs have a frozen core, and on our test molecules r²SCAN's 2p shifts of Al, Si, P and S were on average 6 to 7% larger than all-electron PySCF's, by up to 0.6 eV, and some metals' were off by as large a share or more. A small shift whose initial- and final-state parts nearly cancel can be off by a larger one. A member with unlike atoms of an element gives the sort that its note names. Unless the quantity names an element, that atom can be of another element from one member to the next, as the one that binds comes first. Outside metals each face has its own zero, its vacuum level, so a change of binding energy between faces includes that of their potentials, and spectra wouldn't show it as it stands. Members can differ in their site and coverage, and their own records have the known errors."], "members": [{"member": "MoCl5", "note": "2p3/2 of Cl in MoCl5, bonded to Mo, and to Al of the surface; its sort is unchecked against measurements", "r²SCAN": 198.87, "RPBE": 198.87, "PBEsol": 198.92}, {"member": "TaCl5", "note": "2p3/2 of Cl in TaCl5, bonded to Ta, and to Al of the surface; the mean of 1 at 198.37 and 2 at 199.05 in r²SCAN; its sort is unchecked against measurements", "r²SCAN": 198.82, "RPBE": 198.85, "PBEsol": 198.9}, {"member": "WCl5", "note": "2p3/2 of Cl in WCl5, bonded to W, and to Al of the surface; its sort is unchecked against measurements", "r²SCAN": 198.58, "RPBE": 198.63, "PBEsol": 198.69}], "agreement": {"margin": 0.1, "all methods": {"on_each_member's_sign": {"agree": 3, "disagree": 0}, "on_each_pair's_order": {"agree": 2, "disagree": 0, "too_close_to_tell": 1}}, "RPBE against r²SCAN": {"on_each_member's_sign": {"agree": 3, "disagree": 0}, "on_each_pair's_order": {"agree": 2, "disagree": 0, "too_close_to_tell": 1}, "mean_difference": 0.0267, "mean_absolute_difference_as_percent_of_the_mean_size": 0.0, "mean_absolute_difference_in_changes_between_members_as_percent_of_their_mean_size": 17.2}, "PBEsol against r²SCAN": {"on_each_member's_sign": {"agree": 3, "disagree": 0}, "on_each_pair's_order": {"agree": 2, "disagree": 0, "too_close_to_tell": 1}, "mean_difference": 0.08, "mean_absolute_difference_as_percent_of_the_mean_size": 0.0, "mean_absolute_difference_in_changes_between_members_as_percent_of_their_mean_size": 20.7}}}, {"quantity": "shift from the substrate's own line, of a surface atom that the species has changed, in eV", "methods_and_checks": ["Plane-wave PAW DFT in VASP 6.6.1, as the difference of total energies with and without a core hole, corrected on a surface for the hole's periodic images. Each functional takes the same structure, which r²SCAN+rVV10 in our DFT code relaxed, mostly from a learned potential's proposal. Each element's binding energies are tied to one measured line, so the functionals' agreement on their size shows little, and it's their changes between members that test them. The runs have a frozen core, and on our test molecules r²SCAN's 2p shifts of Al, Si, P and S were on average 6 to 7% larger than all-electron PySCF's, by up to 0.6 eV, and some metals' were off by as large a share or more. A small shift whose initial- and final-state parts nearly cancel can be off by a larger one. A member with unlike atoms of an element gives the sort that its note names. Unless the quantity names an element, that atom can be of another element from one member to the next, as the one that binds comes first. Outside metals each face has its own zero, its vacuum level, so a change of binding energy between faces includes that of their potentials, and spectra wouldn't show it as it stands. Members can differ in their site and coverage, and their own records have the known errors."], "members": [{"member": "MoCl5", "note": "2p3/2 of surface Al bonded to 6 Al, and to Cl of the species; its sort is unchecked against measurements", "r²SCAN": 0.45, "RPBE": 0.47, "PBEsol": 0.47}, {"member": "TaCl5", "note": "2p3/2 of surface Al bonded to 6 Al, and to Cl and Ta of the species; its sort is unchecked against measurements", "r²SCAN": 0.52, "RPBE": 0.53, "PBEsol": 0.52}, {"member": "WCl5", "note": "2p3/2 of surface Al bonded to 6 Al, and to Cl and W of the species; its sort is unchecked against measurements", "r²SCAN": 0.24, "RPBE": 0.26, "PBEsol": 0.26}], "agreement": {"margin": 0.1, "all methods": {"on_each_member's_sign": {"agree": 3, "disagree": 0}, "on_each_pair's_order": {"agree": 2, "disagree": 0, "too_close_to_tell": 1}}, "RPBE against r²SCAN": {"on_each_member's_sign": {"agree": 3, "disagree": 0}, "on_each_pair's_order": {"agree": 2, "disagree": 0, "too_close_to_tell": 1}, "mean_difference": 0.0167, "mean_absolute_difference_as_percent_of_the_mean_size": 4.1, "mean_absolute_difference_in_changes_between_members_as_percent_of_their_mean_size": 3.6}, "PBEsol against r²SCAN": {"on_each_member's_sign": {"agree": 3, "disagree": 0}, "on_each_pair's_order": {"agree": 2, "disagree": 0, "too_close_to_tell": 1}, "mean_difference": 0.0133, "mean_absolute_difference_as_percent_of_the_mean_size": 3.3, "mean_absolute_difference_in_changes_between_members_as_percent_of_their_mean_size": 7.1}}}]}